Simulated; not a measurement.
{"formula": "SrLa3In2", "space_group": "Pmm2", "property": "magnetic ground state among collinear orders", "method": {"name": "r²SCAN", "program": "dft", "known_error": "On metals with no moment on V to Ni or in an f shell in our tests, it told rightly whether a magnet has a net moment or is an antiferromagnet in 4 of 7, gave moments to 7 of 18 that have no magnetic order, and made weak magnets' moments several times too large. Its competing phases and elements may have used one too. Put on one zero, their energies agreed within 0.13 meV per atom in nine of ten, but about one magnetic run in fifty ended in another state."}, "notes": ["The moments are spins alone, and a site's is that within a sphere whose radius is about 0.4 of its atom's shortest bond.", "A label such as La2 counts that element's sites, in the structure's order.", "The polarisation is averaged over about 0.1 eV.", "The crystal's relaxation began in space group Pmc2_1 with 12 atoms in the primitive cell, and didn't keep that symmetry.", "r²SCAN can give a metal moments that are too large, or that the real one lacks, and can choose the wrong order."], "caution": "Some of these results are doubtful; see the notes after them.", "values": {"magnetic_order": "ferromagnetic", "kind_of_order_is_decided_in_this_method": true, "net_moment_μB_per_formula_unit": 1.0, "magnetisation_T": 0.057, "site_moments_μB": {"La2": 0.16, "La1": 0.08, "La3": 0.06, "La4": 0.07, "La5": 0.34, "In2": -0.06, "In4": -0.05}, "spin_polarisation_at_fermi_level_percent": 49, "list_of_orders_from_another_structure_or_filling": [{"order": "parallel spins (0.4 μB on only half of the La)", "energy_meV_per_magnetic_atom": 0}, {"order": "another order (0.4 μB on only half of the La)", "energy_meV_per_magnetic_atom": 11.1}, {"order": "spins opposed in half of the La–La pairs at 3.63 Å and none at 5.68 Å (0.3 μB on only half of the La)", "energy_meV_per_magnetic_atom": 11.6}, {"order": "spins opposed in none of the La–La pairs at 3.63 Å and half at 5.68 Å (0.4 μB on only half of the La)", "energy_meV_per_magnetic_atom": 12.0}]}, "structure": {"cell": {"a": 5.704, "b": 7.221, "c": 9.891}, "sites": [["Sr", "2g", 0, 0.2485, 0], ["La", "1a", 0, 0, 0.3382], ["La", "1b", 0, 0.5, 0.6655], ["La", "1c", 0.5, 0, 0.8219], ["La", "1d", 0.5, 0.5, 0.1621], ["La", "2h", 0.5, 0.2724, 0.494], ["In", "1a", 0, 0, 0.665], ["In", "1b", 0, 0.5, 0.3316], ["In", "1c", 0.5, 0, 0.1634], ["In", "1d", 0.5, 0.5, 0.829]], "relaxed_in": "r²SCAN", "starting_structure": "a calculated one from the Alexandria database"}, "ground_state": {"method": "r²SCAN", "program": "dft", "energy_above_hull_meV_per_atom": 4}, "notes_on_the_results": {"notes": ["By their coarse meshes of k-points, the list's energies can be several meV off.", "The runs in the list of orders had another structure, spin state or filling of the orbitals than the ground state, so their energies don't measure the coupling of its spins.", "This is the lowest state found from 14 collinear starts. The list's distances and energies, per magnetic atom, are from rougher runs with fewer k-points, on the structure to which parallel spins first relaxed. With the two compared states relaxed and with the full k-points, the best other state (spins opposed in half of the pairs at 3.63 Å, none at 5.68 Å and all at 6.30 Å) lies 9.7 meV per magnetic atom higher. The best other state turns over less often than the simplest orders do, as with two layers up and two down. Against parallel spins, one of the simplest lies at +50 meV per magnetic atom with the full k-points, and any that had only a rougher run may lie lower. The list leaves out further states, from +16.4 up. The atoms that count as magnetic here are 1/3 of the La.", "Parallel spins gain 43 meV per magnetic atom by a distortion that changes the crystal's symmetry, to which an opposed order led, and the comparison allows for that."]}}